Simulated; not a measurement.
{"formula": "Ba2RhIn", "space_group": "Cm", "property": "plasma frequency and Fermi velocity", "method": {"name": "r²SCAN+rVV10", "program": "The DFT code and BoltzTraP2 26.3.1", "known_error": "In our tests on 28 metals, its plasma frequencies missed the measured ones by 13% in the median and were mostly too high, most of all in the magnets Fe and FeSn, at 1.7 and 2.6 times the measured."}, "notes": ["BoltzTraP2 interpolated the bands from 1009 irreducible k-points. The sums over the Fermi surface are at 300 K, without spin–orbit coupling. The plasma frequency is Drude's, unscreened. All electrons are taken to have one mean free path λ, which isn't calculated. Correlations that make electrons heavier are left out.", "These are the figures of the magnetic order that is given, and can change much with that order."], "caution": "The crystal's structure or ground state is in some doubt; see the notes after the results.", "structure": {"cell": {"a": 8.81, "b": 4.237, "c": 8.788, "beta": 107.06}, "sites": [["Ba", "2a", 0, 0, 0], ["Ba", "2a", 0.1517, 0, 0.518], ["Rh", "2a", 0.4677, 0, 0.2589], ["In", "2a", 0.7741, 0, 0.2589]], "relaxed_in": "r²SCAN+rVV10", "starting_structure": "a calculated one from the Alexandria database"}, "values": {"plasma_frequency_eV": 2.83, "rms_fermi_velocity_1e5_m_per_s": 3.41, "resistivity_times_mean_free_path_1e-16_ohm_m2": 24.2, "lowest_plasma_frequency_eV": 2.42, "highest_plasma_frequency_eV": 3.36, "resistivity_times_mean_free_path_along_best_axis_1e-16_ohm_m2": 18.5, "resistivity_times_mean_free_path_along_worst_axis_1e-16_ohm_m2": 31.6, "spin_polarisation_of_current_percent": -1}, "ground_state": {"method": "r²SCAN+rVV10", "program": "dft", "energy_above_hull_meV_per_atom": 47, "magnetic_order": "ferromagnetic", "kind_of_order_is_decided_in_this_method": false}, "notes_on_the_results": {"notes": ["The plasma frequency is 3.36 eV along a, 2.61 along b and 2.42 normal to the ab plane, with a root mean square of 2.83.", "The resistivity times λ is 18.5 × 10⁻¹⁶ Ω m² along a, 26.0 along b and 31.6 normal to the ab plane, with a harmonic mean of 24.2.", "The mean plasma frequency is 1.99 eV for the majority spin and 2.01 eV for the minority spin, which add in squares. In these sums the two spins have 0.60 and 0.43 states per eV and atom, with root-mean-square velocities of 3.15 and 3.74 × 10⁵ m/s. With one relaxation time, the current's spin polarisation is 1%, in favour of the minority spin.", "The remaining notes are on the crystal's structure and ground state.", "The magnetic order is undecided, since no order with opposed spins was tried. DFT often gives a metal weak moments that the real one lacks, so this one's may not be real."]}, "run_times": {"this_property": ["r²SCAN+rVV10 single point with band energies, 5 runs (4 atoms, 1,512 k-points, spin-polarised): from 73 s (bands at 320 k-points) to 1.9 min (bands at 1,009 k-points) on 16 vCPUs (AMD EPYC), summing to 7.8 min.", "BoltzTraP2, band interpolation and Boltzmann transport, 3 runs (4 atoms, 6 bands): from 4 s (163 irreducible k-points) to 8 s (1,009 irreducible k-points) on 4 vCPUs (Intel Xeon), summing to 17 s.", "Together these used 2.1 vCPU-hours."]}}